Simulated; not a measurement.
{"formula": "Al4B6O15", "space_group": "R3", "property": "Pockels effect", "method": {"name": "r²SCAN perturbation theory for χ⁽²⁾, the Raman tensors, the Born charges and the vibrations at Γ, in a clamped cell at 0 K and at low optical frequency", "program": "The DFT code, with our own scripts for combining those by Veithen, Gonze and Ghosez's formula", "known_error": "In our tests on ten bulk crystals with gaps over 1.5 eV in r²SCAN, a main entry was typically 16% from the measured one and 0.6 to 1.3 times it, but three or four times off against films of AlN and GaN, and other entries were rougher."}, "notes": ["r is in Voigt's notation, with x along a and z along c. Symmetry gives the entries that aren't listed, and all change sign in the inverted crystal.", "Each largest value is over all polarisations of the light and directions of the field. The field's sense, which isn't given, is the one that makes r positive, and its parts' signs follow that.", "A field E changes the refractive index n by −n³rE/2.", "The remaining notes are on the crystal's structure and ground state.", "The gap in r²SCAN is typically 20 to 30% too narrow, by our tests."], "structure": {"cell": {"a": 11.44, "c": 6.48}, "sites": [["Al", "3a", 0, 0, 0], ["Al", "9b", 0.0243, 0.7675, 0.0578], ["B", "9b", 0.185, 0.0422, 0.3136], ["B", "9b", 0.1968, 0.1356, 0.6579], ["O", "9b", 0.0578, 0.155, 0.1805], ["O", "9b", 0.0702, 0.6844, 0.2594], ["O", "9b", 0.1549, 0.1176, 0.8594], ["O", "9b", 0.1622, 0.0274, 0.5254], ["O", "9b", 0.1748, 0.7979, 0.8999]], "relaxed_in": "r²SCAN", "starting_structure": "a calculated one from the Materials Project"}, "values": {"largest_r_pm_per_V": 1.08, "largest_n3r_pm_per_V": 4.38, "largest_n3r_over_the_permittivity_along_the_field_pm_per_V": 0.82, "of_the_largest_r": {"light_polarised": "at θ = 70° from z and φ = 6° from x", "field": "at θ = 58° from z and φ = 2° from x", "electrons_part_pm_per_V": 0.65, "ions_part_pm_per_V": 0.43, "clamped_permittivity_along_the_field": 5.43, "vibrations_that_give_most": [{"frequency_cm-1": 466, "part_pm_per_V": 0.14, "kinetic_energy": "52% on O and 39% on Al"}]}, "of_the_largest_n3r_over_the_permittivity": {"light_polarised": "at θ = 62° from z and φ = 6° from x", "field": "at θ = 73° from z and φ = 2° from x", "refractive_index": 1.6, "r_pm_per_V": 1.06, "electrons_part_pm_per_V": 0.64, "ions_part_pm_per_V": 0.42, "clamped_permittivity_along_the_field": 5.26, "vibrations_that_give_most": [{"frequency_cm-1": 466, "part_pm_per_V": 0.16, "kinetic_energy": "52% on O and 39% on Al"}]}, "r_pm_per_V": {"r33": -0.95, "r13": 0.79, "r51": 0.69, "r11": 0.51, "r22": -0.12, "r41": 0.04}, "electrons_parts_pm_per_V": {"r33": -0.65, "r13": 0.47, "r51": 0.43, "r11": 0.33, "r22": -0.01, "r41": 0.0}, "ions_parts_pm_per_V": {"r33": -0.29, "r13": 0.32, "r51": 0.26, "r11": 0.19, "r22": -0.11, "r41": 0.04}, "refractive_indices_for_light_polarised": {"across c": 1.587, "along c": 1.647}}, "ground_state": {"method": "r²SCAN", "program": "dft", "energy_above_hull_meV_per_atom": 0, "magnetic_order": "none"}, "notes_on_the_results": {"notes": ["The electrons' response keeps r²SCAN's own gap, which is about 6.6 eV on its k-mesh, though a mesh can miss the band edges. The cell is clamped, as above its acoustic resonances, so the part that a piezoelectric strain adds is left out.", "The product n³r is largest for about the same light and field as r."]}, "run_times": {"this_property": ["r²SCAN DFPT Raman tensors and χ⁽²⁾ with their ground state (25 atoms, 3×3×3 k-mesh, further k-points of its own for the field's response): 40 s on 16 vCPUs (AMD EPYC).", "r²SCAN DFPT Γ-point phonons, permittivity and Born charges with their ground state (25 atoms, 54 k-points, further k-points of its own for the field's response): 46 s on 16 vCPUs (AMD EPYC).", "Together these used 23 vCPU-minutes."]}}